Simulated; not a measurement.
{"formula": "CaSnO3", "space_group": "Pnma", "property": "point defect", "of": {"defect": "Ca on Sn's site"}, "method": {"name": "HSE06 supercell at one k-point, with the atoms held where r²SCAN left them after a search in PBEsol, and corrected for its size", "program": "VASP 6.6.1, with our DFT code for the band gap and the permittivities, and pydefect 0.10.1 for the correction", "known_error": "This sort of defect wasn't checked systematically, but donors' levels deeper than 0.1 eV were 0.3 eV from measured ones on average, and anion vacancies' 0.5 eV; it binds localised holes less deeply than our study in r²SCAN, by up to 2 eV in the widest gaps."}, "notes": ["Charges from +4 to −2 were calculated, in a supercell of 80 atoms whose images lie 11.0 Å apart. There, at one mean-value k-point, away from Γ, VASP relaxed 26 defect structures with PBEsol, and then, with r²SCAN, the best at each charge that the defect held. A relaxation stops, often at its first step in the second functional, once it is predicted to gain under 4 meV more in the first or 8 meV in the second, and that gain is counted. One that runs out of steps may have up to 50 meV left. The size correction (after Kumagai and Oba) uses a static permittivity of 14 to 21 by axis.", "VASP then ran HSE06 on six of the defect's structures and on the perfect cell, with the atoms held. Those are the states that were stable in r²SCAN or might become so, and the hybrid hasn't tested any other charge. The valence-band top is the perfect cell's highest level, moved by r²SCAN's step from its k-point to the true top, and the gap of 4.2 eV is HSE06's by our DFT code. These values leave out spin–orbit coupling, which hardly changes the ground state's gap.", "This Ca has no valence electron left to give once the defect's charge is −2, so at +2 the further holes are on the host's atoms, some of which may have formed a new bond. Only the nearest neighbours are listed, so longer bonds may be left out.", "The remaining notes are on the crystal's structure and ground state.", "The gap in r²SCAN is typically 20 to 30% too narrow, by our tests."], "caution": "Some of these results are doubtful; see the notes after them.", "values": {"host_band_gap_eV": 4.19, "stable_charges": [2, -1, -2], "further_charges_may_be_stable": true, "transition_levels": [{"charges": "+2/-1", "above_valence_band_eV": 1.04, "below_conduction_band_eV": 3.15}, {"charges": "-1/-2", "above_valence_band_eV": 1.28, "below_conduction_band_eV": 2.91}]}, "structure": {"cell": {"a": 5.684, "b": 7.894, "c": 5.513}, "sites": [["Ca", "4c", 0.0533, 0.25, 0.4859], ["Sn", "4a", 0, 0, 0], ["O", "4c", 0.4614, 0.25, 0.6036], ["O", "8d", 0.2013, 0.5543, 0.6979]], "relaxed_in": "r²SCAN", "starting_structure": "a measured one from the Crystallography Open Database"}, "ground_state": {"method": "r²SCAN", "program": "our DFT code", "energy_above_hull_meV_per_atom": 0, "magnetic_order": "none"}, "notes_on_the_results": {"notes": ["As the Fermi level rises through the gap, the defect's charge goes from +2 to −1, then −2. (+2/−1) lies 1.04 eV above the valence-band top and 3.15 eV below the conduction-band bottom. It takes more than one electron at once, but there the charge +1 lies 0.04 eV higher and 0 lies 0.04 eV higher, so near that a negative U isn't shown. (−1/−2) lies 1.28 eV above the valence-band top and 2.91 eV below the conduction-band bottom.", "Counting from the valence-band top, the study from r²SCAN's energies, in the same gap, has (+2/−1) unsettled at 0.76 eV; (−1/−2) at 1.72 eV. That study's energy at a charge of −1 isn't plain r²SCAN's, whose self-interaction tends to spread a carrier. The trapped hole's energy is taken from its orbital, as calculated in the same structure without that carrier.", "At a charge of −2, it has 6 O at 2.22 Å, where Sn had 6 O at 2.06 Å. At a charge of −1, with one unpaired electron and 89% of the atoms' spin on two O, it has 6 O at 2.20 to 2.36 Å, where Sn had 6 O at 2.06 Å. At a charge of +2, it has 5 O at 2.14 to 2.29 Å, where Sn had 6 O at 2.06 Å (of which 1 O is now 2.66 Å away), and one O atom has moved 1.8 Å off its site.", "At a charge of +2, HSE06 leaves a force of 1.5 eV/Å, net of any in the perfect cell, on an atom, so that state might gain up to some tenths of an eV by relaxing. With self-interaction taken out, the study in r²SCAN traps a hole 1.72 eV from the valence-band top, at a charge of −1. Methods can differ by half an eV or more on such a carrier, even on one structure.", "HSE06 often makes so wide a gap too narrow, by a few tenths of an eV or, in the widest, by over 2 eV, so levels may lie further from one edge or both than is given, and one just inside the true gap may be missed."]}, "run_times": {"this_property": ["Our DFT code, r²SCAN single point (20 atoms, 36 k-points): 11 s on 4 vCPUs (AMD EPYC).", "Our DFT code, HSE06 single point with band energies (20 atoms, 24 k-points, bands at 3 k-points): 56 s on 16 vCPUs (AMD EPYC).", "Our DFT code, r²SCAN single point with band energies (20 atoms, 90 k-points, bands at 4 k-points): 15 s on 4 vCPUs (AMD EPYC).", "Our DFT code, r²SCAN DFPT Γ-point phonons, permittivity and Born charges with their ground state (20 atoms, 36 k-points, further k-points of its own for the field's response): 36 s on 16 vCPUs (AMD EPYC).", "pydefect, finite-size charge corrections, 39 runs: 2 to 5 s each on 4 vCPUs (AMD EPYC), summing to 95 s.", "Its runs, timed or not, include those on the perfect crystal, and the semilocal search for the defect's structures."]}}